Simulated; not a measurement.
{"formula": "Lu6SeO12", "space_group": "R-3", "property": "refractive index and optical absorption", "method": {"name": "r²SCAN by independent particles, moved to HSE06's gap, without excitons, local fields, phonons or spin–orbit coupling", "program": "dft", "known_error": "In our tests on 54 crystals with direct gaps over 1.2 eV, it missed the refractive index measured below the gap by 3% on average, while Abbe numbers were about a quarter too high, and absorption near the edge was often only half the measured."}, "notes": ["r²SCAN puts lutetium's filled 4f level too high, so it may form the valence top here or mix into it, where a real crystal's doesn't.", "The onsets share the error of HSE06's gap. In our tests on 150 semiconductors to which it gave 1 to 4 eV, HSE06 missed the measured gap by 0.3 eV on average, and was up to about 1 eV too narrow in ionic ones.", "The remaining notes are on the crystal's structure and ground state.", "The gap in r²SCAN is typically 20 to 30% too narrow, by our tests."], "structure": {"cell": {"a": 9.487, "c": 9.09}, "sites": [["Lu", "18f", 0.044, 0.2558, 0.644], ["Se", "3a", 0, 0, 0], ["O", "18f", 0.0327, 0.2249, 0.4017], ["O", "18f", 0.0429, 0.1801, 0.8908]], "relaxed_in": "r²SCAN", "starting_structure": "a guess, made by putting other elements into another crystal's structure, and relaxing or resizing it with learned potentials"}, "values": {"refractive_index_at_long_wavelengths": 1.98, "electronic_permittivity": 3.91, "refractive_index_at_589_nm": 2.01, "birefringence_at_long_wavelengths": 0.005, "birefringence_at_589_nm": 0.0, "abbe_number": 41, "onset_of_direct_absorption_at_1_per_μm_eV": 3.94, "onset_above_band_gap_eV": 0.3, "onset_of_direct_absorption_at_10_per_μm_eV": 5.67, "direct_absorption_at_589_nm_per_μm": 0, "efficiency_of_an_ideal_solar_cell_0.5_μm_thick_by_direct_absorption_percent": 0.2}, "ground_state": {"method": "r²SCAN", "program": "dft", "energy_above_hull_meV_per_atom": 0, "magnetic_order": "none"}, "notes_on_the_results": {"notes": ["Every transition is moved up by 1.40 eV, which makes the least direct gap 3.73 eV, as in HSE06. The band gap in HSE06 is 3.63 eV, and without phonons nothing is absorbed between the two.", "The transition across r²SCAN's least direct gap, at Γ, is weak: its Kane energy 2|p|²/m is 0.21 eV, as a mean over polarisations (0.32 across c and 0.00 along c). That is summed over the 2 transitions within about 0.03 eV of the lowest. No transition at that point up to 3.0 eV higher has a mean Kane energy of 1 eV.", "Some polarisation reaches 1 per μm at 3.92 eV, and at 4.29 eV all of them do, a spread of 0.37 eV. By axis, it is first reached at 4.29 eV across c and 3.92 eV along c.", "Up to 11 eV, the mean ε₂, smoothed by 0.1 eV, has a peak of 0.88 at 6.3 eV."]}, "run_times": {"this_property": ["HSE06 single point with band energies (19 atoms, 54 k-points, bands at 3 k-points): 80 s on 16 vCPUs (Intel Xeon).", "r²SCAN single point with independent-particle optics (19 atoms, 81 k-points, 202 bands, k·p interpolation between the k-points): 2.5 min on 4 vCPUs (Intel Xeon).", "r²SCAN single point with independent-particle optics (19 atoms, 81 k-points, 1 k-point for the optics, 57 empty bands): 40 s on 4 vCPUs (Intel Xeon).", "Together these used 34 vCPU-minutes."]}}